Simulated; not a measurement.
{"formula": "Ba3CaO4", "space_group": "Amm2", "property": "Bader charges", "method": {"name": "r²SCAN, with Bader's analysis of the density", "program": "our DFT code", "known_error": "In our tests on over 100 crystals, our DFT code's and VASP's mean charges of an element differed by 0.01 e in the median, and by about 0.3 e at most, in perchlorates, where our DFT code's match a calculation with all the electrons."}, "notes": ["A Bader charge is not an oxidation state: in a salt it's usually smaller, and in an alloy it also counts how the atoms share the space.", "Our own script averages the atoms' charges, and gives any maximum of the density on a bond between two like atoms of a non-metal or metalloid to those atoms.", "The remaining notes are on the crystal's structure and ground state.", "The gap in r²SCAN is typically 20 to 30% too narrow, by our tests."], "structure": {"cell": {"a": 5.317, "b": 7.775, "c": 7.768}, "sites": [["Ba", "2a", 0, 0, 0], ["Ba", "4e", 0.5, 0.2499, 0.246], ["Ca", "2a", 0, 0, 0.4725], ["O", "2b", 0.5, 0, 0.5049], ["O", "2b", 0.5, 0, 0.9955], ["O", "4d", 0, 0.2205, 0.2879]], "relaxed_in": "r²SCAN", "starting_structure": "a calculated one from the Open Quantum Materials Database"}, "values": {"mean_charges_e": {"Ba": 1.48, "Ca": 1.52, "O": -1.49}, "mean_basin_volumes_Å3": {"Ba": 24.5, "Ca": 14.6, "O": 18.1}}, "ground_state": {"method": "r²SCAN", "program": "our DFT code", "energy_above_hull_meV_per_atom": 103, "magnetic_order": "none"}, "run_times": {"this_property": ["Our DFT code, r²SCAN single point with Bader charges (8 atoms, 250 k-points): 14 s on 4 vCPUs (AMD EPYC)."]}}